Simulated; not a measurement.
{"formula": "KBeMnTe3", "space_group": "Cmcm", "property": "magnetic ground state among collinear orders", "method": {"name": "r²SCAN+rVV10", "program": "dft", "known_error": "On metals of V to Ni other than oxides and halides in our tests, it told rightly whether a magnet has a net moment or is an antiferromagnet in 82 of 96, made strong magnets' net moments 14% too large on average, and gave moments to 13 of 22 that have no magnetic order. Its competing phases and elements may have used any of our builds. Put on one zero, their energies agreed within 0.13 meV per atom in nine of ten, but about one magnetic run in fifty ended in another state."}, "notes": ["The moments are spins alone, and a site's is that within a sphere whose radius is about 0.4 of its atom's shortest bond.", "A label such as Te1 counts that element's sites, in the structure's order.", "The values with spin–orbit coupling rest on a further run, with no atom moved and the spins started along c. All the others leave it out.", "The polarisation is averaged over about 0.1 eV.", "Moments that are too large can reverse the polarisation's sign, as they do in iron.", "In our tests, without rVV10, r²SCAN made most magnetic metals' net moments too large, a few by over half. A weak moment can be several times too large, and even a large one may not be real."], "caution": "Some of these results are doubtful; see the notes after them.", "structure": {"cell": {"a": 3.989, "b": 15.482, "c": 10.857}, "sites": [["K", "4c", 0, 0.2574, 0.25], ["Be", "4c", 0, 0.5403, 0.25], ["Mn", "4a", 0, 0, 0], ["Te", "4c", 0, 0.944, 0.25], ["Te", "8f", 0, 0.3789, 0.5565]], "relaxed_in": "r²SCAN+rVV10", "starting_structure": "a calculated one from the Open Quantum Materials Database"}, "values": {"magnetic_order": "ferromagnetic", "kind_of_order_is_decided_in_this_method": true, "net_moment_μB_per_formula_unit": 4.01, "magnetisation_T": 0.28, "site_moments_μB": {"Mn": 4.13, "Te1": -0.04, "Te2": -0.06}, "spin_polarisation_at_fermi_level_percent": 94, "with_spin_orbit": {"sizes_of_spin_moments_μB": {"Mn": 4.14}, "net_spin_moment_μB_per_formula_unit": 4.07}, "without_it_on_the_same_k_points": {"sizes_of_spin_moments_μB": {"Mn": 4.12}, "net_spin_moment_μB_per_formula_unit": 4.02}, "list_of_orders": [{"order": "parallel spins", "energy_meV_per_magnetic_atom": 0}, {"order": "spins opposed in all of the Mn–Mn pairs at 3.99 Å, none at 5.43 Å and half at 7.99 Å", "energy_meV_per_magnetic_atom": 0.5}, {"order": "spins opposed in none of the Mn–Mn pairs at 3.99 Å, none at 5.43 Å and all at 7.99 Å", "energy_meV_per_magnetic_atom": 3.7}, {"order": "spins opposed in all of the Mn–Mn pairs at 3.99 Å, half at 5.43 Å and half at 7.99 Å", "energy_meV_per_magnetic_atom": 35}, {"order": "spins opposed in all of the Mn–Mn pairs at 3.99 Å, all at 5.43 Å and half at 7.99 Å", "energy_meV_per_magnetic_atom": 89}]}, "ground_state": {"method": "r²SCAN+rVV10", "program": "dft", "energy_above_hull_meV_per_atom": 61}, "notes_on_the_results": {"notes": ["By their coarse meshes of k-points, the list's energies can be several meV off.", "The pairs that Te bridges at over 140° are Mn–Te–Mn at 5.43 Å (145°).", "This is the lowest state found from nine collinear starts. The list's distances and energies, per Mn, are from rougher runs with fewer k-points, on the structure relaxed from parallel spins. With the two compared states relaxed and with the full k-points, the best other state lies 4.0 meV per Mn higher. The list leaves out further states, from +37 up.", "By our own fit to the orders' energies, the couplings compete. So a non-collinear order, which this search leaves out, may be lower.", "It isn't a half-metal: the minority spin has a gap of 1.17 eV, but the Fermi level lies 0.08 eV below it."]}}